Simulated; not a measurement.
{"formula": "BeN6O14", "space_group": "Fdd2", "property": "band gap", "method": {"name": "HSE06, without phonons or spin–orbit coupling, but for the values that name the coupling", "program": "dft", "known_error": ""}, "notes": ["HSE06's band edges were sought on its k-mesh, at points where the ground state's bands lie at or near their edges, and where its own levels pointed to a narrower gap. So a place that symmetry doesn't fix is usually taken from those bands, and is only rough.", "Coordinates of k are in the reciprocal axes of the conventional cell."], "structure": {"cell": {"a": 13.255, "b": 23.803, "c": 6.054}, "sites": [["Be", "8a", 0, 0, -0.0058], ["N", "16b", 0.0111, 0.1787, 0.6482], ["N", "16b", 0.1006, 0.4414, 0.2096], ["N", "16b", 0.0979, 0.0569, 0.274], ["O", "16b", 0.0138, 0.0724, 0.334], ["O", "16b", 0.0315, 0.4429, 0.3557], ["O", "16b", 0.0424, 0.1761, 0.483], ["O", "16b", 0.0729, 0.3247, 0.5986], ["O", "16b", 0.1031, 0.0182, 0.1189], ["O", "16b", 0.1119, 0.2351, 0.8873], ["O", "16b", 0.1227, 0.1443, 0.8923]], "relaxed_in": "r²SCAN+rVV10", "starting_structure": "a calculated one from the Open Quantum Materials Database"}, "values": {"band_gap_eV": 3.17, "gap_type": "indirect, but nearly direct", "valence_top_at": "near k = (0.17, 0, 0.4)", "conduction_bottom_at": "Γ", "least_direct_gap_eV": 3.19, "least_direct_gap_at": "Γ", "band_gap_with_spin_orbit_eV": 3.17}, "ground_state": {"method": "r²SCAN+rVV10", "program": "dft", "energy_above_hull_meV_per_atom": 31, "band_gap_eV": 1.76, "magnetic_order": "none"}, "notes_on_the_results": {"notes": ["Spin–orbit coupling doesn't change the gap in r²SCAN on this structure, and so is taken not to change HSE06's."]}, "run_times": {"this_property": ["HSE06 single point with band energies (42 atoms, 24 k-points, bands at 1 k-point): 37 s on 16 vCPUs (AMD EPYC).", "r²SCAN single point, 2 runs (42 atoms): 31 s (20 k-points) and 41 s (96 k-points) on 4 vCPUs.", "r²SCAN single point with band energies, 2 runs (42 atoms, 20 k-points): 16 s (bands at 46 k-points) and 21 s (bands at 11 k-points) on 16 vCPUs (Intel Xeon).", "r²SCAN+SOC single point with band energies (42 atoms, 20 k-points, with a search for the band edges over many further k-points): 1.7 min on 16 vCPUs (AMD EPYC).", "Together these used 51 vCPU-minutes.", "Of these, the runs added for a study of the band edges with spin–orbit coupling (methods run: r²SCAN, r²SCAN+SOC) used 41 vCPU-minutes.", "A calculation may also rest on runs that weren't added for it."]}}